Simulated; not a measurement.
{"step": "CCHCH(C)O* → CCHCHC* + O*", "face": "Ir(211)", "about": "Part of a network of reactions for the thermal atomic layer deposition of Ir on itself. The slab was cut from the crystal at rev-vdW-DF2's lattice (a = 3.859 Å), and is 8.5 Å thick, with its lowest 50% of atoms held. It has (111) terraces three atoms wide, between (100) steps. In rev-vdW-DF2's tests of this slab with Cl, CO and an adatom, a finer k-mesh than the energies' moved an energy of adsorption by up to 0.008 eV (0.4%), a wider cell (where the site was the same) by 0.009 eV (0.5%), and more held layers by 0.02 eV (1.2%), where the percentages are of those energies' mean size.", "method": "Plane-wave PAW DFT in our DFT code. rev-vdW-DF2 made the structures and vibrations, from starts that learned potentials proposed, and r²SCAN+rVV10, optB88-vdW and RPBE are single points on those structures. optB88-vdW is close kin to rev-vdW-DF2, so their agreement shows little, and RPBE has no dispersion, so it binds large fragments too weakly. A star marks what is adsorbed. Each fragment is alone in its cell on a clean face, where a film that grows is crowded and rough. Energies are electronic, with no zero-point energy unless they say so. The slab is Ir72, with its lowest 36 atoms held, in a cell of 1.09 nm² by 25 Å, with a dipole correction. Its k-mesh is 2×2 shifted for structures and 3×3 shifted for energies, which are extrapolated from a Gaussian smearing of 0.2 eV. Each energy had a search for lower electronic states. rev-vdW-DF2's also tested for a magnet, and the other methods have spin only where it found one. Wavenumbers are with the slab held still, so by the reduced mass the stretch of a bond to one of its atoms is too low, by up to about half where that atom is much the lighter. Reactants and products are each at their lowest found, and apart, from runs that aren't among those timed here. Atoms count as bonded within 1.22 times the sum of their covalent radii plus 0.1 Å, and hollows of different stacking aren't told apart.", "search": "The learned potential PET-MAD began 18 scans and 40 guesses with the bonds half made, and refined the lowest, which it also tried at 24 other places. Another learned potential climbed from 32 copies of the lowest tops. DFT tried 2 of the lowest paths, and a lower one may exist. Moves between sites and conformers are taken to be faster than the step. One calculator jumped between all these structures, which is the likely cause of any warning on its trajectory's energy.", "known_errors": ["Against 15 barriers of small molecules on Ru, Rh, Ir and NiAl, derived from measurements (three are those of functionals that match molecular beams, one of them RPBE), the mean absolute error was 0.41 eV (46% of the mean size) in rev-vdW-DF2, 0.50 (55%) in r²SCAN+rVV10, 0.35 (39%) in optB88-vdW and 0.16 (18%) in RPBE. On average rev-vdW-DF2 put the 7 from the gas 0.56 eV (77%) too low, the 5 splittings on the surface 0.29 eV (31%) too low and the 3 recombinations 0.28 eV (22%) too high. In rev-vdW-DF2, 29 differences between them of over 0.2 eV (0.87 on average) were 58% off, and 86% had the right sign. So rev-vdW-DF2 missed our pass mark (0.2 eV and 25%, with differences under 50% off and 85% right in sign). RPBE met it. Trends between faces are barely tested. No measured case had a halogen, a precursor or a large ligand, or was on Mo or a silicide.", "A random 162 steps were searched again on PET-MAD alone, about three times as hard and from another seed. In rev-vdW-DF2 its top was over 0.1 eV lower (about 14% of a typical barrier) in 24, and that much higher in 11. Only 10 of the lower ones were converged saddles that lead to the products, and those were at most 0.5 eV lower.", "As a test of the program alone, VASP made r²SCAN+rVV10 single points on the same structures for 1099 steps of smaller fragments without spin. Its barriers differed from our DFT code's by a mean 0.004 eV (0.6% of their mean size), and by at most 0.03."], "outcome": "The top is a saddle that was converged on DFT's forces, with a negative curvature along its mode. DFT relaxations from its two sides gave the structures before and after it. Those could stop at 0.05 eV/Å, so either may be a shelf and no true minimum.", "top_above_the_reactants_eV": {"rev-vdW-DF2": 0.44, "r²SCAN+rVV10": 0.54, "optB88-vdW": 0.4, "RPBE": 0.43, "range": "0.14 eV, 31% of their mean size (0.14 eV without RPBE)"}, "reaction_energy_eV": {"rev-vdW-DF2": -1.03, "r²SCAN+rVV10": -1.0, "optB88-vdW": -1.09, "RPBE": -1.36, "range": "0.36 eV, 32% of their mean size (0.09 eV without RPBE)", "signs": "agree"}, "rates": {"about": "By transition-state theory, at kT/h over the highest in free energy of the top and the two sides, with no tunnelling, diffusion or count of equivalent paths. Where two fragments meet, a constant is per site, and is to be multiplied by both coverages. The adsorbate's atoms vibrate harmonically on a rigid slab, with imaginary modes and those under 50 cm⁻¹ raised to that, which understates the entropy of what is loosely bound.", "°C": [200, 300, 400], "forward": {"rev-vdW-DF2_zero_point_change_to_the_top_eV": -0.06, "rev-vdW-DF2_prefactor_over_the_top_at_300_°C_per_s": "1.5e+13", "log10_rate_constant_per_s": {"rev-vdW-DF2": [9.0, 9.8, 10.4], "r²SCAN+rVV10": [8.0, 9.0, 9.7], "optB88-vdW": [9.5, 10.2, 10.7], "RPBE": [9.1, 9.9, 10.4], "range": [1.5, 1.2, 1.0], "range_without_RPBE": [1.5, 1.2, 1.0]}}, "backward": {"rev-vdW-DF2_zero_point_change_to_the_top_eV": -0.02, "rev-vdW-DF2_prefactor_over_the_top_at_300_°C_per_s": "4.0e+12", "log10_rate_constant_per_s": {"rev-vdW-DF2": [-2.9, -0.2, 1.7], "r²SCAN+rVV10": [-3.6, -0.8, 1.2], "optB88-vdW": [-3.0, -0.3, 1.6], "RPBE": [-6.3, -3.0, -0.6], "range": [3.4, 2.8, 2.3], "range_without_RPBE": [0.7, 0.6, 0.5]}}}, "in_rev-vdW-DF2": {"apart": {"CCHCH(C)O*": "C to 3 Ir (×2); C to 1 Ir; O to 2 Ir", "CCHCHC*": "C to 3 Ir (×2); C to 1 Ir (×2)", "O*": "O to 2 Ir"}, "along_the_path": {"before": {"eV_against_the_top_on_the_structures_mesh": -0.43, "parting_C4–O7_Å": 1.47, "bonded": "C to 3 Ir (×2); C to 1 Ir; O to 2 Ir"}, "top": {"eV_against_the_top_on_the_structures_mesh": 0.0, "parting_C4–O7_Å": 1.99, "bonded": "C to 3 Ir (×2); C to 1 Ir; O to 2 Ir"}, "after": {"eV_against_the_top_on_the_structures_mesh": -0.42, "parting_C4–O7_Å": 2.62, "bonded": "C to 3 Ir (×2); C to 1 Ir (×2); O to 2 Ir"}}, "at_the_top": {"bonds_to_the_slab_Å": {"C1–Ir(s)": [2.03, 2.03, 2.06], "C2–Ir(s)": [2.3], "C6–Ir(s)": [1.99, 2.03, 2.09], "O7–Ir(s)": [1.92, 2.08]}, "own_bonds_Å": {"C1–C2": 1.48, "C2–H3": 1.1, "C2–C4": 1.48, "C4–H5": 1.09, "C4–C6": 1.44}, "bader_charge_e": -1.24, "bader_charges_e": {"C1": -0.35, "C2": -0.06, "H3": 0.07, "C4": 0.12, "H5": 0.1, "C6": -0.35, "O7": -0.76}, "work_function_eV": {"clean": 5.53, "with_it": 5.15}, "d_band_centre_of_the_bonded_atoms_when_clean_eV": -2.15, "largest_move_of_a_slab_atom_Å": 0.22, "wavenumbers_cm-1": "367i 250 289 337 382 423 433 469 488 551 588 718 847 919 946 1074 1130 1205 1296 3026 3069", "structure_Å": "C1 0.00 0.00 0.14; C2 -0.93 -0.13 1.28; H3 -0.60 -0.61 2.21; C4 -1.84 1.03 1.40; H5 -2.08 1.49 2.36; C6 -1.96 1.76 0.17; O7 -3.55 0.02 1.40; Ir(s) -1.25 0.57 -1.40; Ir(s) 0.90 -1.19 -1.23; Ir(s) 1.26 1.41 -0.60; Ir(s) -2.55 -1.31 0.15; Ir(s) -3.37 2.30 -1.20; Ir(s) -0.84 3.20 -0.62; Ir(s) -4.88 0.54 0.11"}}, "run_times": ["a search for a fragment's poses with the learned potential PET-MAD (79 atoms): 497 s on 16 vCPUs (Intel Xeon).", "a search for a step's saddles with the learned potential PET-MAD (79 atoms): 733 s on 16 vCPUs (Intel Xeon).", "rev-vdW-DF2 search for a saddle and its ends in our DFT code, with the learned potential PET-MAD choosing the steps (79 atoms): 1,117 s on 16 vCPUs (Intel Xeon).", "rev-vdW-DF2 relaxation of a slab in our DFT code (72 atoms): 37 s on 16 vCPUs (AMD EPYC).", "rev-vdW-DF2 single point on a slab in our DFT code, with a search for lower electronic states, 3 runs (72 to 79 atoms): 23 to 412 s each on 16 vCPUs (AMD EPYC).", "r²SCAN+rVV10 single point on a slab in our DFT code, with a search for lower electronic states, 2 runs (72 to 79 atoms): 120 to 189 s each on 16 vCPUs (AMD EPYC).", "optB88-vdW single point on a slab in our DFT code, with a search for lower electronic states, 2 runs (72 to 79 atoms): 48 to 65 s each on 16 vCPUs (AMD EPYC).", "RPBE single point on a slab in our DFT code, with a search for lower electronic states, 2 runs (72 to 79 atoms): 37 to 44 s each on 16 vCPUs (AMD EPYC).", "searches for saddles and their ends with a learned potential, and not DFT (79 atoms): 41 s on one shared H100.", "rev-vdW-DF2 force constants of an adsorbate by finite differences in our DFT code, 2 runs (79 atoms): 358 to 420 s each on 16 vCPUs (AMD EPYC)."]}